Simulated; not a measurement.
{"property": "capture of carriers at a defect's level", "host": "Hf₀.₅Zr₀.₅O₂ in hafnia's polar orthorhombic form, with Hf and Zr in alternate (001) planes", "formula": "HfZrO4", "space_group": "Pc", "defect": "N on a site of O next to N on a site of O", "symbol": "N_O–N_O", "level": "(+2/+1)", "lies_on": "site 2 of O's 4 kinds (2 Hf and 1 Zr at a mean 2.11 Å in the crystal) and site 2 of O's 4 kinds (2 Hf and 1 Zr at a mean 2.11 Å in the crystal)", "series": ["Capture at the levels of N_O–N_O in Hf₀.₅Zr₀.₅O₂ in hafnia's polar orthorhombic form, with Hf and Zr in alternate (001) planes", "Capture at the (+2/+1) level of N_O in Hf₀.₅Zr₀.₅O₂ in hafnia's polar orthorhombic form, with Hf and Zr in alternate (001) planes, alone and with a neighbouring defect"], "method": "Every value is calculated by DFT, and not measured, in our plane-wave PAW DFT code. Each is under its method's name: the screened hybrid HSE06; DD-r²SCAN, which is r²SCAN with a share of 1/ε∞ = 0.205 of unscreened exact exchange; the middle-range hybrid HISS; or plain r²SCAN, whose gap is too narrow. The cell has 144 sites, on r²SCAN's lattice, with one mean-value k-point and smooth cutoffs centred on 510 eV (HSE06 and HISS) and 540 eV (DD-r²SCAN and r²SCAN). Each charge's start came from a search of many sites, shapes and spins in r²SCAN and HSE06, on an earlier build. HSE06 relaxed those starts. To find two states that a downhill path joins, one charge's structure is then given the other charge and relaxed. Each method relaxed both states at those spins, and followed each along the line through the minima, with closed shells kept unpolarised. Lower electronic states were searched for at both minima's structures, and not at the other points. The points take a looser SCF tolerance than the default, which moved a test's energy by under 0.2 meV. Where the carrier leaves its orbital on the defect, the difference of the two curves is extended as a straight line. Levels have Kumagai and Oba's correction (Phys. Rev. B 89, 195205), and count from that method's own band edges. The ions beyond the cell are added, as a second vibration that a point charge displaces, to the relaxation energies, Huang–Rhys factors, light, barriers and cross-sections. Cross-sections follow Alkauskas, Yan and Van de Walle (Phys. Rev. B 90, 075202), on each method's anharmonic curves. All take HSE06's electron–phonon coupling with the bands within 26 meV of the edge, uncorrected for the cell's charge, and a point charge's Sommerfeld factor at HSE06's harmonic mean mass. That analysis is by our own code. There is no spin–orbit coupling, dispersion term, vibrational entropy or narrowing of the gap by vibrations.", "lab_check": {"result": "This kind missed most of the marks that were set before it was compared with measurements. Only its levels passed. The figures are HSE06's, mostly for Si, Ge and GaN, and no gate oxide or silicon nitride was checked.", "levels": "Passed in HSE06 and DD-r²SCAN, and missed in the other two. 55 of 57 were found, and missed by 0.13 eV on average (10% of the gap), and by up to 0.67. DD-r²SCAN's missed by 0.13, HISS's by 0.18 and r²SCAN's by 0.28. Differences within a host missed by 0.14 eV, which is 90% of their mean size, though those over 0.2 eV had the right sign in 93% of pairs. The only three in oxides (Ga₂O₃ and ZnO) were all about 0.4 eV too shallow (34 to 71% of their depth). HSE06's gaps of GaN and AlN are 8% too narrow, and the other hybrids' 5 to 16% too wide. Oxides' gaps may be further off.", "relaxation_energies": "Missed. 20 were too large by 0.17 eV on average (53% of the measured mean), as an offset and not a factor, and the other hybrids' were larger still. In GaN about 0.07 eV of that comes from how the measured ones are defined. Changes within a host were good to 28%, and those over 0.1 eV had the right sign in 96% of pairs. Ten phonon energies were 37% too low, largely as they leave out the ions beyond the cell.", "light": "Missed. All 16 energies were too low, by 0.45 eV on average (17%; DD-r²SCAN's missed by 12% and HISS's by 11%) and by up to 1.3 in ZnO, though changes over 0.2 eV within a host all had the right sign. Ten widths in GaN were within 11% on average, but their order was unreliable.", "cross_sections": "Missed badly. 30 of 44 got a value. The 16 that release under three times their relaxation energy were off by a median factor of 10, and by up to 10⁵. The other 14 were off by a median factor of about 6,000, and by up to 10¹⁰ or more, nearly all too low, as were all 7 at attractive centres.", "barriers": "Missed. The cross-sections' own had a value for only 11, which missed by 0.02 eV on average, or as much as their size. Of the 16 classical barriers on the curves, 8 were under 0.1 eV, and the rest were 0.12 to 2.3 eV. So a high barrier or a small cross-section here doesn't show that the real capture is slow."}, "known_error": "A random sample, of 69 levels of 25 defects, was repeated in HSE06 in a cell about twice as large, at one k-point. In gaps over 2 eV the levels moved by 0.3% of the gap on average, the relaxation energies by 1.5% of their mean and the barriers by 5% of theirs. In narrower gaps those were 1.3%, 7% and 27%, the last mostly in a few cases. Cross-sections typically moved under twofold, but at worst by over 10⁵ (in Ge). By the later, fuller set of those repeats, about one in nine distances between the minima, and one in seven Huang–Rhys factors, moved by 10% or more. Searching 26 crossings in all coordinates changed their barriers by about 20% of their mean, and lowered 5 by over 0.1 eV. In a small cell, VASP's HSE06 repeated 172 sums of the two relaxation energies to 0.3% of their mean in the wider gaps, and to 0.5% in the narrower. In one more it ended in another electronic state, and was 55% higher. A barrier that rests on an extended curve is rough. Searching 61 defects again, with three times the random moves, found a lower state at 7 of their 183 stable charges (4%).", "definitions": "Q is the mass-weighted distance along the straight line from the higher charge's minimum (x = 0) to the lower's (x = 1). A charge's relaxation energy is its energy at the other's structure above its own minimum. Its phonon energy is from the cell's curvature along Q about that minimum, and its Huang–Rhys factor counts the phonons in its relaxation. A barrier on the curves is the least classical energy at which the two states meet, with the carrier at its band's edge. Tunnelling or a crossing off the line can make a real activation energy far lower, and a repulsive centre's field adds to it. Marcus's is (released − λ)²/4λ, for the mean relaxation energy λ, where the two are within twofold. A capture is inverted if it releases more than the final charge's relaxation energy. Light's energies are vertical ones, between the level and that band's edge. They're given where they lie in the gap and both charges keep the carrier on the defect, and don't show that it glows. A width is at half height, for a Gaussian. It takes one vibration along the line for all those in the cell, and so is narrower than they would give wherever soft and stiff ones both take part. A cross-section is for direct capture by many phonons alone, into one final structure, and is the coefficient over √(3kT/m), with the density-of-states mass. It leaves out capture through excited or hydrogen-like states, other vibrations, Auger capture and light, so a real one can be far larger. The carrier is taken to be in its band, though many oxides trap holes by themselves. A host's atom between the sites, with an empty site beside it, has sometimes just swung aside by about 1 Å, with its bonds whole. A small v is a vacancy.", "notes_with_values_in_HSE06_unless_they_name_another_method": ["In this host HSE06 traps a hole with no defect, about 0.35 eV from its band's edge. So a defect binds one only by as much as its level is deeper than that.", "Some of these results are doubtful; see the notes after them."], "band_gap_eV": {"HSE06": 5.62, "DD-r²SCAN": 6.33, "HISS": 6.49, "r²SCAN": 4.47}, "level_above_valence_band_eV": {"HSE06": 2.38, "DD-r²SCAN": 2.63, "HISS": 2.9, "r²SCAN": 1.55}, "distance_between_the_minima_u½Å": {"HSE06": 3.33, "DD-r²SCAN": 3.31, "HISS": 3.35, "r²SCAN": 3.2}, "longest_move_of_an_atom_Å": {"HSE06": 0.33, "DD-r²SCAN": 0.32, "HISS": 0.33, "r²SCAN": 0.3}, "part_of_each_relaxation_energy_from_ions_beyond_the_cell_eV": 0.29, "states": [{"charge": 2, "net_spin_μB": 0, "structure_in_HSE06": "One N lies 0.64 Å from a 3-fold site of O, with 1 N at 1.24 Å, 2 Hf at 2.14 to 2.24 Å, 3 O at 2.59 to 2.71 Å and 1 Zr at 2.85 Å. One N lies between the sites, with 1 N at 1.24 Å, 1 Hf at 2.11 Å, 1 Zr at 2.23 Å and 2 O at 2.51 to 2.54 Å. A 3-fold site of O is empty, 2.15 Å from the N and 1.01 Å from the N. Those two atoms are 1.24 Å apart.", "relaxation_energy_eV": {"HSE06": 1.4, "DD-r²SCAN": 1.44, "HISS": 1.53, "r²SCAN": 1.24}, "phonon_energy_meV": {"HSE06": 28, "DD-r²SCAN": 28, "HISS": 29, "r²SCAN": 27}, "Huang_Rhys_factor": {"HSE06": 44.0, "DD-r²SCAN": 44.0, "HISS": 47.0, "r²SCAN": 38.0}}, {"charge": 1, "net_spin_μB": 1, "structure_in_HSE06": "One N lies 0.47 Å from a 3-fold site of O, with 1 N at 1.36 Å, 2 Hf at 2.18 to 2.20 Å, 2 Zr at 2.38 to 2.87 Å and 3 O at 2.66 to 2.74 Å. One N lies 0.92 Å from a 3-fold site of O, with 1 N at 1.36 Å, 1 Hf at 2.06 Å, 1 Zr at 2.17 Å and 2 O at 2.55 to 2.66 Å. Those two atoms are 1.36 Å apart.", "relaxation_energy_eV": {"HSE06": 1.39, "DD-r²SCAN": 1.43, "HISS": 1.51, "r²SCAN": 1.29}, "phonon_energy_meV": {"HSE06": 33, "DD-r²SCAN": 33, "HISS": 34, "r²SCAN": 32}, "Huang_Rhys_factor": {"HSE06": 37.0, "DD-r²SCAN": 38.0, "HISS": 39.0, "r²SCAN": 35.0}}], "electron_capture": {"reaction": "N_O–N_O(+2) + e⁻ → N_O–N_O(+1)", "centre": "attractive", "energy_released_eV": {"HSE06": 3.24, "DD-r²SCAN": 3.7, "HISS": 3.6, "r²SCAN": 2.92}, "Marcus's_barrier_eV": {"HSE06": 0.61, "DD-r²SCAN": 0.89, "HISS": 0.71, "r²SCAN": 0.54}, "emitted_light_eV": {"HSE06": 1.85, "DD-r²SCAN": 2.27, "HISS": 2.09, "r²SCAN": 1.63}, "its_width_at_0_K_eV": {"HSE06": 0.52, "DD-r²SCAN": 0.54, "HISS": 0.55, "r²SCAN": 0.51}, "absorbed_light_that_frees_the_carrier_eV": {"HSE06": 4.64, "DD-r²SCAN": 5.14, "HISS": 5.12, "r²SCAN": 4.16}, "doubts_on_the_cross_section": "With the coupling at N_O–N_O(+2) instead, HSE06 gives 1.9e-22 cm². An attractive centre often captures much faster through its hydrogen-like states.", "direct_multiphonon_cross_section_at_300_K_cm²": {"HSE06": 4.5e-21, "DD-r²SCAN": 3.1e-24, "HISS": 1.9e-22, "r²SCAN": 1.2e-19}, "its_range_among_the_hybrids_in_decades": 3.2, "in_HSE06": {"coupling_eV_per_u½Å": 0.025, "coupling_taken_at": "N_O–N_O(+1)", "Sommerfeld_factor_at_300_K": 18.0, "coefficient_at_300_K_cm³_per_s": 3.9e-14, "cross_section_cm²": {"150 K": 4.2e-22, "450 K": 5.2e-20}, "its_activation_energy_near_300_K_eV": 0.13}}, "hole_capture": {"reaction": "N_O–N_O(+1) + h⁺ → N_O–N_O(+2)", "centre": "repulsive", "energy_released_eV": {"HSE06": 2.38, "DD-r²SCAN": 2.63, "HISS": 2.9, "r²SCAN": 1.55}, "barrier_on_the_curves_eV": {"r²SCAN": 0.02}, "Marcus's_barrier_eV": {"HSE06": 0.17, "DD-r²SCAN": 0.25, "HISS": 0.31, "r²SCAN": 0.02}, "emitted_light_eV": {"HSE06": 0.98, "DD-r²SCAN": 1.19, "HISS": 1.37, "r²SCAN": 0.31}, "its_width_at_0_K_eV": {"HSE06": 0.55, "DD-r²SCAN": 0.57, "HISS": 0.59}, "absorbed_light_that_frees_the_carrier_eV": {"HSE06": 3.77, "DD-r²SCAN": 4.07, "HISS": 4.41, "r²SCAN": 2.84}, "doubts_on_the_cross_section": "The coupling along the line is very weak, as it is where symmetry forbids it, so other vibrations, or a band just past the edge, may carry the capture.", "direct_multiphonon_cross_section_at_300_K_cm²": {"HSE06": 1.5e-21, "DD-r²SCAN": 1.8e-22, "HISS": 3.8e-23, "r²SCAN": 1.3e-19}, "its_range_among_the_hybrids_in_decades": 1.6, "in_HSE06": {"coupling_eV_per_u½Å": 0.0006, "coupling_taken_at": "N_O–N_O(+2)", "Sommerfeld_factor_at_300_K": 0.016, "coefficient_at_300_K_cm³_per_s": 1.1e-14, "cross_section_cm²": {"150 K": 1.4e-22, "450 K": 6.6e-21}, "its_activation_energy_near_300_K_eV": 0.09}}, "agreement_between_methods": {"the_level_lies": {"in the gap's lower half": "HSE06, DD-r²SCAN, HISS and r²SCAN"}, "the_lower_barrier_on_the_curves_is": {"the hole's": "HSE06, DD-r²SCAN, HISS and r²SCAN"}, "the_electron's_capture_is": {"inverted": "HSE06, DD-r²SCAN, HISS and r²SCAN"}, "the_hole's_capture_is": {"inverted": "HSE06, DD-r²SCAN, HISS and r²SCAN"}, "range_of_λ_among_the_hybrids_as_percent_of_its_mean": 8}, "atoms_in_HSE06": {"orbital_that_takes_the_carrier": "By Löwdin's projections at x = 0.5 and one k-point, which can make like atoms differ, it has 40% on N2 (mostly p), 31% on N1 (mostly p) and 6% on Zr2 (mostly d), and 1% on the half of the atoms that is furthest from the defect.", "bonds_and_near_distances_that_change_most_Å_from_+2_to_+1": ["Zr2–N1 2.850 → 2.382", "Zr1–N1 3.045 → 2.872", "Zr2–O9 2.119 → 2.265", "N1–N2 1.236 → 1.359", "Hf2–N2 3.135 → 3.045", "Hf2–O8 2.107 → 2.185"], "columns": "atom | place at x = 0, in Å from the defect's middle | move to x = 1, in Å | moments at x = 0 and 1, in μB | Bader charges likewise", "nearest_atoms": ["N1 | 1.08 0.20 0.23 | 0.12 0.06 -0.30 | 0.00 0.26 | -0.68 -1.04", "N2 | -0.06 0.00 -0.22 | -0.07 -0.06 0.05 | 0.00 0.48 | -0.62 -0.85", "Hf1 | -0.19 1.79 0.88 | 0.05 -0.06 -0.04 | 0.00 0.03 | 2.64 2.65", "Zr1 | -0.36 -1.29 -2.00 | 0.02 0.02 0.05 | 0.00 0.03 | 2.70 2.70", "Hf2 | 2.59 -1.38 0.72 | -0.07 0.09 -0.02 | 0.00 0.05 | 2.74 2.75", "O1 | -1.69 -2.34 -0.56 | -0.02 -0.05 0.00 | 0.00 0.01 | -1.40 -1.40", "Hf3 | -2.91 -1.30 0.78 | 0.03 0.00 0.00 | 0.00 0.01 | 2.75 2.75", "O2 | 0.47 0.47 -2.63 | -0.01 -0.03 -0.08 | 0.00 0.01 | -1.35 -1.35", "O3 | 0.97 -2.28 -0.62 | -0.03 -0.06 0.01 | 0.00 0.01 | -1.38 -1.37", "O4 | 0.33 0.59 2.67 | 0.04 -0.03 -0.05 | 0.00 0.00 | -1.35 -1.36", "O5 | -2.15 -0.12 2.33 | -0.03 -0.03 0.06 | 0.00 0.01 | -1.38 -1.38", "O6 | -3.56 0.43 -0.05 | 0.01 0.01 0.01 | 0.00 0.00 | -1.38 -1.39", "O7 | 0.97 2.79 -0.57 | -0.02 0.10 0.02 | 0.00 0.01 | -1.39 -1.39", "Zr2 | 2.23 1.58 -1.98 | -0.08 -0.09 0.11 | 0.00 0.06 | 2.72 2.72", "O8 | 3.75 -2.61 1.98 | -0.01 0.02 -0.01 | 0.00 0.01 | -1.38 -1.38", "O9 | 3.76 2.49 -3.13 | 0.01 0.00 0.02 | 0.00 0.01 | -1.37 -1.38"]}, "curves_in_HSE06": {"columns": "x | Q in u½Å | the cell's energy in eV above its own minimum, of N_O–N_O(+2) | of N_O–N_O(+1). Brackets mark a point that the curve leaves out, as one charge's electrons are changing their state there or before it, and a dash one that wasn't obtained.", "points": ["-1.48 | -4.93 | 2.634 | (5.494)", "-1.13 | -3.78 | 1.439 | (4.135)", "-0.77 | -2.57 | 0.620 | 2.960", "-0.37 | -1.23 | 0.136 | 1.902", "0.00 | 0.00 | 0.000 | 1.107", "0.25 | 0.83 | 0.064 | 0.663", "0.50 | 1.67 | 0.263 | 0.314", "0.75 | 2.50 | 0.609 | 0.083", "1.00 | 3.33 | 1.114 | 0.000", "1.33 | 4.43 | 2.037 | 0.167", "1.61 | 5.38 | 3.088 | 0.630", "1.89 | 6.30 | 4.329 | 1.439", "2.15 | 7.17 | (5.772) | 2.651"]}, "host_crystal": {"primitive_cell_Å": ["0.0000 5.0511 0.0000", "-0.0077 0.0000 5.0781", "5.2654 0.0000 -0.0080"], "supercell_matrix": [[-2, 1, -1], [1, -2, -1], [-1, -2, 1]], "nearest_image_Å": 12.5, "means_over_directions_in_r²SCAN": {"optical_permittivity": 4.88, "static_permittivity": 23.6, "mean_longitudinal_optical_phonon_meV": 83}, "masses_of_one_band_and_valley_in_HSE06": {"electron": {"density_of_states": 1.8, "harmonic_mean": 1.8}, "hole": {"density_of_states": 2.5, "harmonic_mean": 1.7}}}, "notes_on_the_results": {"notes_with_values_in_HSE06_unless_they_name_another_method": ["In N_O–N_O(+2), N has left its site.", "In the search for starts N_O–N_O(+2) had another spin within 0.1 eV, so its spin is undecided.", "In r²SCAN the search's lowest N_O–N_O(+2) had a net spin of 2 μB, but that method's values here are at HSE06's spin.", "At the other charge's structure N_O–N_O(+2) has a lower electronic state than the one whose values are given: by 0.17 eV in HSE06 (net spin 2 μB), 0.32 eV in DD-r²SCAN (net spin 2 μB), 0.25 eV in HISS (net spin 2 μB) and 0.21 eV in r²SCAN (net spin 2 μB).", "This N_O–N_O(+1) lies 0.03 eV above the lowest that was found at that charge, which lies on site 1 of O's 4 kinds (1 Hf and 2 Zr at a mean 2.11 Å in the crystal) and site 1 of O's 4 kinds (1 Hf and 2 Zr at a mean 2.11 Å in the crystal). The level between the two charges' lowest states, which needs a change of site, is at 2.35 eV from the valence band's edge."]}, "run_times": ["HSE06 relaxation and search for lower electronic states in our DFT code, 3 runs (144 atoms): 28 to 44 s each on one H100.", "HSE06 in our DFT code: both charges' relaxations, the points of both curves, and the searches for lower electronic states (144 atoms): 359 s on one H100.", "HSE06 relaxation of the perfect supercell, and band edges in the primitive cell, in our DFT code (144 atoms): 24 s on one H200.", "HSE06 electron–phonon couplings with the band edges in our DFT code (144 atoms): 161 s on one H100.", "DD-r²SCAN in our DFT code: both charges' relaxations, the points of both curves, and the searches for lower electronic states (144 atoms): 382 s on one H100.", "DD-r²SCAN relaxation of the perfect supercell, and band edges in the primitive cell, in our DFT code (144 atoms): 24 s on one H200.", "HISS in our DFT code: both charges' relaxations, the points of both curves, and the searches for lower electronic states (144 atoms): 454 s on one H100.", "HISS relaxation of the perfect supercell, and band edges in the primitive cell, in our DFT code (144 atoms): 34 s on one H200.", "r²SCAN in our DFT code: both charges' relaxations, the points of both curves, and the searches for lower electronic states (144 atoms): 1,406 s on 32 vCPUs (Intel Xeon 6975P-C).", "r²SCAN relaxation of the perfect supercell, and band edges in the primitive cell, in our DFT code (144 atoms): 17 s on 32 vCPUs (AMD EPYC)."]}